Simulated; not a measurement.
{"formula": "Ba2SrTeO6", "space_group": "R-3", "property": "surface energy and band edges", "of": {"face": "(1 0 -1 1)", "termination": "half a plane of Sr, with O at 1.15 Å beneath it as cut"}, "method": {"name": "r²SCAN on a slab", "program": "dft"}, "notes": ["The cut leaves half of one plane on each side, and a face that ends in a whole plane can have very different values.", "The cut breaks 18.8 Ba–O (2.78 to 3.36 Å) and 9.4 Sr–O (2.41 Å) bonds per nm², for the two new faces together.", "The slab is bare and stoichiometric. A learned potential (PET-OMat) chose its cut and starting positions, from which r²SCAN relaxed it.", "The values leave out spin–orbit coupling.", "The remaining notes are on the crystal's structure and ground state.", "The gap in r²SCAN is typically 20 to 30% too narrow, by our tests."], "caution": "Some of these results are doubtful; see the notes after them.", "structure": {"cell": {"a": 6.113, "c": 14.745}, "sites": [["Ba", "6c", 0, 0, 0.2516], ["Sr", "3a", 0, 0, 0], ["Te", "3b", 0, 0, 0.5], ["O", "18f", 0.0399, 0.4721, 0.2422]], "relaxed_in": "r²SCAN", "starting_structure": "a calculated one from the Materials Project", "slab": {"atoms": 60, "thickness_A": 14.9, "surface_cell": {"a": 6.11, "b": 10.44, "gamma": 90.0}}}, "values": {"surface_energy_J_per_m2": null, "ionisation_energy_eV": null, "electron_affinity_eV": null}, "ground_state": {"method": "r²SCAN", "program": "dft", "energy_above_hull_meV_per_atom": 0, "magnetic_order": "none"}, "notes_on_the_results": {"notes": ["More than 3.5 Å below the face, neighbouring atoms move 0.5 Å against each other as the slab relaxes, so it may no longer be a piece of this crystal. So its figures are unreliable, and none is given as a value."], "on_the_method": {"known_error": "None applies, since it gives no value."}}, "run_times": {"this_property": ["The learned potential PET-OMat, first guess at the structure, which DFT may not use (10 atoms): 13 s on 4 vCPUs (AMD EPYC).", "The learned potential PET-OMat, screening and relaxations of candidate slabs, 3 runs (at most 128 atoms): from 97 s (1 face) to 10 min (12 faces) on 16 vCPUs (AMD EPYC), summing to 14 min.", "r²SCAN single point, 7 runs (cell with vacuum): from 17 s (60 atoms, 4 k-points) to 57 s (100 atoms, 8 k-points) on 16 vCPUs (AMD EPYC), summing to 3.9 min.", "r²SCAN single point, 4 runs: from 16 s (10 atoms, 96 k-points) to 28 s (20 atoms, 40 k-points) on 4 vCPUs (AMD EPYC), summing to 88 s.", "r²SCAN relaxation in a fixed cell, 5 runs (cell with vacuum): from 30 s (30 atoms, 9 k-points, 6 steps) to 69 s (100 atoms, 6 k-points, 7 steps) on 16 vCPUs (AMD EPYC), summing to 3.4 min.", "r²SCAN single point with band energies, 2 runs (cell with vacuum): 65 s (50 atoms, 16 k-points, bands at 20 k-points) and 2.1 min (100 atoms, 8 k-points, bands at 17 k-points) on 16 vCPUs (AMD EPYC).", "r²SCAN single point with band energies, 2 runs (10 atoms, bands at 1 k-point): 5 s (3×3×3 k-mesh) and 6 s (50 k-points) on 4 vCPUs (AMD EPYC).", "HSE06 single point with band energies (10 atoms, 3×3×3 k-mesh, bands at 4 k-points): 12 s on 16 vCPUs (AMD EPYC).", "HSE06 single point, 2 runs (4 k-points, cell with vacuum): 4.4 min (30 atoms) and 26 min (60 atoms) on 16 vCPUs (AMD EPYC).", "Together these used 15 vCPU-hours.", "These runs were for 3 cuts of its faces together."]}}